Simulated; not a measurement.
{"formula": "Ga2O3", "space_group": "Pbcn", "property": "Bader charges", "method": {"name": "r²SCAN, with Bader's analysis of the density", "program": "our DFT code", "known_error": "In our tests on over 100 crystals, our DFT code's and VASP's mean charges of an element differed by 0.01 e in the median, and by about 0.3 e at most, in perchlorates, where our DFT code's match a calculation with all the electrons."}, "notes": ["A Bader charge is not an oxidation state: in a salt it's usually smaller, and in an alloy it also counts how the atoms share the space.", "Our own script averages the atoms' charges, and gives any maximum of the density on a bond between two like atoms of a non-metal or metalloid to those atoms.", "The remaining notes are on the crystal's structure and ground state.", "The gap in r²SCAN is typically 20 to 30% too narrow, by our tests."], "caution": "The crystal's structure or ground state is in some doubt; see the notes after the results.", "values": {"mean_charges_e": {"Ga": 1.99, "O": -1.33}, "mean_basin_volumes_Å3": {"Ga": 7.2, "O": 10.9}}, "structure": {"cell": {"a": 7.35, "b": 4.996, "c": 5.11}, "sites": [["Ga", "8d", 0.1138, 0.2473, 0.0286], ["O", "4c", 0, 0.9526, 0.25], ["O", "8d", 0.1537, 0.3925, 0.3972]], "relaxed_in": "r²SCAN", "starting_structure": "a calculated one from the Materials Cloud three-dimensional crystals database, as copied in the data set Massive Atomic Diversity"}, "ground_state": {"method": "r²SCAN", "program": "our DFT code", "energy_above_hull_meV_per_atom": 77, "magnetic_order": "none"}, "notes_on_the_results": {"notes": ["The remaining notes are on the crystal's structure and ground state.", "The crystal lies 77 meV per atom above another structure of this formula, a measured one (COD 2004987) in space group C2/m."]}, "run_times": {"this_property": ["Our DFT code, r²SCAN single point with Bader charges (20 atoms, 192 k-points): 15 s on 4 vCPUs (AMD EPYC)."]}}